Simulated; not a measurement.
{"film": "amorphous In₂O₃", "guest": "Sr", "method": "Plane-wave PAW DFT in our DFT code, at Γ, in fixed periodic cells with one added atom of the guest. Many starts were proposed by a learned potential, and r²SCAN found every structure here, with a cutoff of 330 eV, coarse grids and a held total spin. Energies are single points at those structures, with a free spin and the program's search for lower electronic states, in r²SCAN, r²SCAN+rVV10 and PBEsol at 570 eV, and in HSE06 and DD-PBE0 at 510 eV. (The cutoffs are smooth, and the program's warnings quote their upper ends, 10% higher.) Another method may prefer another site, spin or path than r²SCAN's. DD-PBE0 is PBE0 with 1/ε∞ of exact exchange, here 0.23. A full shell with a wide gap was tested for a magnetic state only in r²SCAN. There is no spin–orbit coupling, and no thermal or zero-point term. A cell's highest filled and lowest empty Kohn–Sham levels are given where they lie at the guest, shifted for its images, which can put them outside the gap.", "cells": "The film is modelled by 6 periodic cells, with no surface, which were chosen from 8 for a low energy and a wide gap. First the learned potential PET-MAD-S 1.6 quenched them from the melt at a median rate of about 60 K/ps, with springs to keep hot anions from pairing. r²SCAN, in an earlier build of our DFT code, then aged each by keeping whichever of over 100 local disturbances lowered it, and r²SCAN+rVV10 relaxed it to zero stress. This record uses 2 of them.", "check_against_measurements": "We found no measured energy of solution or charge level to check these against. Ten ions' bonds in silica, two silicate glasses and As₂Se₃ were a mean of 3.7% from those in X-ray absorption, and mostly too long, which missed our mark of 3%. The measured ions have compensating charges nearby, which these lack, and six are in a glass of another composition.", "known_errors": "Cells scatter by a median 0.14 eV, and in 10 trials another seed's first search moved the stablest energy by a mean of 0.15 eV (each about 6% of a typical one), and at worst by 0.65 eV. In cells four times as large, 9 energies at charge +1 moved by a mean of 0.02 eV (about 1%), 16 at +2 by 0.10 eV (2%), and 10 at higher charges by 0.25 eV (5%), and at worst by 0.53 eV. About a tenth of charged sites have a potential that is centred away from the guest, and can be further off. VASP's r²SCAN, at the same structures, differed from 21 energies of solution by a mean of 0.04 eV (1.5%). A search twice as hard found a site over 0.1 eV lower for 16 of 81 charges, and ended that much higher for 3. Real films have rarer and deeper sites, and other defects, than a few small cells do, and their density may differ.", "film_alone": {"atoms_in_a_cell": {"In": 42, "O": 63}, "density_g_per_cm3": 7.13, "r²SCAN_permittivity_at_Γ_as_a_median_of_three_cells": {"static": 15.25, "optical": 4.4}, "gap_at_Γ_eV": {"r²SCAN": 1.14, "r²SCAN+rVV10": 1.1, "PBEsol": 0.56, "HSE06": 2.1, "DD-PBE0": 2.64}}, "definitions": "An energy of solution is that of moving one atom from its own crystal (fcc Sr, relaxed in each semilocal method on a dense mesh), or from the vacuum, to the lowest site found in a cell. Any electrons go to or from the middle of that method's gap. A real contact sets another Fermi level, and each eV higher adds the charge × 1 eV, so a negative energy needn't mean that the metal dissolves. A charge is the whole cell's, and needn't be the guest's oxidation state. Its images are corrected by Kumagai and Oba's scheme. Charges from 0 to +2 were tried. A learned potential relaxed over 100 starts in a cell, in its voids and its bonds, and at each charge r²SCAN relaxed the lowest few and some others. In cell 1 r²SCAN also started from low sites found there for Ca. In cell 2 r²SCAN also started from low sites found there for Ca and Ag. The guest replaces no atom, so a slow reaction with the film could end lower. A charge has values only if r²SCAN leaves no loose electron, hole or spin in the film in at least half of the cells, though the film's own bonds may take up or give a pair of electrons. A level under 0 or over the gap lies in a band. Two of the film's atoms count as bonded up to 0.33 Å over their covalent radii's sum, unless both are Si, Ge, B or P and they share two or more N, O or C neighbours. A bond is listed as broken or made only if their distance also changes by over 0.5 Å, and a metal's contacts with metals, Si or Ge aren't listed.", "stablest_charge_at_mid-gap": {"r²SCAN": "+2", "r²SCAN+rVV10": "+2", "PBEsol": "+2", "HSE06": "+2", "DD-PBE0": "+2"}, "its_mean_energy_of_solution_eV": {"from_its_crystal": {"r²SCAN": -5.33, "r²SCAN+rVV10": -5.67, "PBEsol": -5.47}, "from_the_free_atom": {"r²SCAN": -7.16, "r²SCAN+rVV10": -7.65, "PBEsol": -7.28, "HSE06": -7.24, "DD-PBE0": -7.23}}, "methods_agree_on": {"the_sign_from_its_crystal": true, "the_sign_from_the_free_atom": true}, "by_charge": {"+2": {"mean_from_its_crystal_eV": {"r²SCAN": -5.33, "r²SCAN+rVV10": -5.67, "PBEsol": -5.47}, "mean_from_the_free_atom_eV": {"r²SCAN": -7.16, "r²SCAN+rVV10": -7.65, "PBEsol": -7.28, "HSE06": -7.24, "DD-PBE0": -7.23}, "r²SCAN_lowest_sites": {"cell 1": {"from_its_crystal_eV": -4.59, "charge_correction_in_that_eV": 0.36, "film's_bonds_changed": {"broken": {"In–O": 15}, "made": {"In–O": 12}}, "neighbours_Å": "O 2.36, O 2.51, O 2.51, O 2.55, O 2.63, O 2.69, O 2.69", "guest's_Bader_charge_e": 1.62, "cell's_moment_μB": 0, "highest_filled_level": {"over_the_film's_valence_edge_eV": -0.32, "share_on_the_guest": 0.01}, "atoms_within_3.6_Å_of_the_guest_xyz": "O 0.72 2.21 0.41; O 0.92 -1.49 -1.80; O -1.20 1.27 -1.80; O -1.64 -1.94 -0.25; O -0.73 -0.70 2.43; O 1.86 -1.29 1.46; O -2.51 0.77 0.59; In -1.45 -2.52 1.72; In 2.59 2.15 -0.54; In -0.71 -2.87 -1.88; In -2.29 0.55 2.63"}, "cell 2": {"from_its_crystal_eV": -6.07, "charge_correction_in_that_eV": 0.43, "film's_bonds_changed": {"broken": {"In–O": 9}, "made": {"In–O": 11}}, "neighbours_Å": "O 2.38, O 2.43, O 2.48, O 2.63, O 2.63, O 2.66, O 2.87", "guest's_Bader_charge_e": 1.61, "cell's_moment_μB": 0, "atoms_within_3.6_Å_of_the_guest_xyz": "O -0.72 1.09 1.99; O 1.67 -0.71 -1.62; O 2.06 0.81 1.12; O -0.35 -1.76 1.92; O -1.14 -2.19 -0.92; O -0.35 2.02 -1.69; O -2.80 0.00 0.64; In 0.58 -2.31 -2.19; In 1.08 0.85 -2.99; In -1.91 -0.56 2.65; In -2.38 2.08 1.26; O -0.76 -0.16 -3.36; In -3.01 -1.36 -1.03; In 1.10 1.49 2.93; O 2.61 1.76 -1.57"}}}}, "charges_with_no_value": {"0": "In r²SCAN an electron lies in the film, away from the guest, in most or all of the cells.", "+1": "In r²SCAN an electron lies in the film, away from the guest, in most or all of the cells."}, "run_times": ["the guest's starting places, by geometry alone, 2 runs: 7 s each on 4 vCPUs (AMD EPYC 9755).", "relaxations with a learned potential, and not DFT, 12 runs (106 atoms): 4 to 19 s each on one shared H100.", "relaxations at each charge, in r²SCAN at the searches' cutoff, in our DFT code, 2 runs (106 atoms): 28 to 35 s each on one H100.", "relaxations at each charge, in r²SCAN at the searches' cutoff, in our DFT code, 3 runs (106 atoms): 2 to 110 s each on 4 vCPUs (AMD EPYC 9755).", "single points in r²SCAN, then r²SCAN+rVV10, then PBEsol, with the search for lower states, in our DFT code, 4 runs (105 to 106 atoms): 98 to 248 s each on 8 vCPUs (AMD EPYC, AMD EPYC 9755).", "single points in HSE06, then DD-PBE0, with the search for lower states, in our DFT code, 2 runs (105 atoms): 24 to 28 s each on one H200.", "relaxations of the film with the guest taken out, in r²SCAN at the searches' cutoff, in our DFT code, 3 runs (105 atoms): 71 to 477 s each on 4 vCPUs (AMD EPYC 9755).", "single points in r²SCAN, with the search for lower states, in our DFT code, 3 runs (105 atoms): 67 to 90 s each on 8 vCPUs (AMD EPYC 9755).", "single points in HSE06, then DD-PBE0, with the search for lower states, in our DFT code, 2 runs (106 atoms): 26 to 36 s each on one H100.", "the free atom in r²SCAN, in our DFT code (1 atoms): 42 s on 8 vCPUs (AMD EPYC).", "the free atom in r²SCAN+rVV10, in our DFT code (1 atoms): 44 s on 8 vCPUs (AMD EPYC).", "the free atom in PBEsol, in our DFT code (1 atoms): 8 s on 8 vCPUs (AMD EPYC).", "the free atom in HSE06, in our DFT code (1 atoms): 36 s on 8 vCPUs (AMD EPYC).", "the free atom in DD-PBE0, in our DFT code (1 atoms): 29 s on 8 vCPUs (AMD EPYC).", "the guest's own crystal, relaxed in r²SCAN, in our DFT code (1 atoms): 41 s on 8 vCPUs (AMD EPYC).", "the guest's own crystal, relaxed in r²SCAN+rVV10, in our DFT code (1 atoms): 44 s on 8 vCPUs (AMD EPYC).", "the guest's own crystal, relaxed in PBEsol, in our DFT code (1 atoms): 12 s on 8 vCPUs (AMD EPYC)."]}